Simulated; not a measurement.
{"formula": "Pd2SeS", "space_group": "P-4m2", "property": "relaxed structure and formation energy", "method": {"name": "r²SCAN", "program": "dft", "known_error": "On compounds other than oxides and halides in our tests, it missed measured formation enthalpies by 0.06 eV per atom and volumes by 1.6% on average. Its competing phases and elements may have used any of our builds. Put on one zero, their energies agreed within 0.13 meV per atom in nine of ten, but about one magnetic run in fifty ended in another state."}, "notes": ["A learned potential took the relaxation's first steps, and DFT finished it. No distortion of lower symmetry was looked for, except any that an order of spins or orbitals brings, so the crystal may be unstable against one.", "The hull is built from a list of measured and predicted phases of these elements, in the same method. Most of those were relaxed by a learned potential and then loosely by DFT, which in a few left the potential's cell as it was.", "In our tests the cohesive energies of 22 transition metals missed by 0.4 eV per atom on average, and a compound carries its elements' errors in proportion.", "Our list of phases has no other structure of this formula, so none was compared."], "caution": "Some of these results are doubtful; see the notes after them.", "values": {"formation_energy_eV_per_atom": -0.397, "energy_above_hull_meV_per_atom": 35, "cohesive_energy_eV_per_atom": 3.82, "band_gap_eV": 0.0, "states_at_fermi_level_per_eV_per_atom": 0.15, "unenhanced_sommerfeld_coefficient_mJ_per_K2_per_mol_of_atoms": 0.35, "density_g_per_cm3": 6.62, "volume_Å3_per_atom": 20.32, "magnetic_order": "none", "dimensions_of_bonding": 3, "is_polar": false, "nearest_neighbours_Å": {"Pd–S": 2.35, "Pd–Se": 2.43}, "neighbours": {"Pd": "2 S at 2.35 Å and 2 Se at 2.43 Å [PdS₂Se₂ square, angles 83 to 99°]", "Se": "4 Pd at 2.43 Å", "S": "4 Pd at 2.35 Å"}, "shortest_distances_of_other_pairs_Å": {"Pd–Pd": 3.58}, "lowest_mixture_of_other_formulas": [{"formula": "Pd3Se2S", "space_group": "P4_2/mbc", "share_of_atoms": 0.75, "formation_energy_eV_per_atom": -0.42, "structure_is_from": "the Materials Project"}, {"formula": "PdS", "space_group": "P4_2/m", "share_of_atoms": 0.25, "formation_energy_eV_per_atom": -0.467, "structure_is_from": "the Materials Project"}], "energy_above_that_mixture_meV_per_atom": 35}, "structure": {"cell": {"a": 3.584, "c": 6.328}, "sites": [["Pd", "2g", 0, 0.5, 0.2599], ["Se", "1a", 0, 0, 0], ["S", "1d", 0, 0, 0.5]], "relaxed_in": "r²SCAN", "before_relaxation": {"source": "a calculated one, made by putting other elements into a structure from the Materials Project or the Crystallography Open Database and relaxing it with the learned potential PET-OMat", "space_group": "P-4m2", "cell": {"a": 3.629, "c": 6.313}, "sites": [["Pd", "2g", 0, 0.5, 0.2604], ["Se", "1a", 0, 0, 0], ["S", "1d", 0, 0, 0.5]]}}, "notes_on_the_results": {"notes": ["The states at the Fermi level are averaged over about 0.1 eV. Its bands overlap so little that this average may be what gives it most of them, so they and the Sommerfeld coefficient are only rough.", "Through its 2 Se and 2 S, Pd shares edges with 2 Pd, and corners with 8 Pd (Pd–S/Se–Pd 115 to 117°).", "The formation energy is relative to fcc Pd (ferromagnetic in r²SCAN, unlike the real metal; the moments lower that metal by about 10 meV per Pd atom), trigonal Se and orthorhombic S₈.", "No lower state came from starting with parallel spins.", "It has no gap, as the valence and conduction bands overlap, by at least 0.11 eV.", "Its bands, in r²SCAN, touch or overlap only slightly, and that functional can close a real gap."]}, "run_times": {"relaxation_and_ground_state": ["The learned potential PET-MAD, first guess at the structure, which DFT may not use (4 atoms): 8 s on 4 vCPUs (Intel Xeon).", "r²SCAN single point, 4 runs (4 atoms): from 4 s (384 k-points, light settings) to 37 s (384 k-points, spin-polarised, light settings) on 4 vCPUs, summing to 64 s.", "r²SCAN relaxation, 2 runs (4 atoms, 4 steps): 11 s (486 k-points) and 42 s (2,700 k-points) on 4 vCPUs.", "r²SCAN single point with band energies, 4 runs (4 atoms, 512 k-points): from 7 s (bands at 26 k-points) to 18 s (bands at 799 k-points) on 4 vCPUs, summing to 52 s.", "Together these used 12 vCPU-minutes."]}}